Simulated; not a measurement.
{"formula": "ScRuRhAl", "space_group": "Pmmm", "property": "electric field gradients and quadrupole couplings", "method": {"name": "r²SCAN", "program": "dft", "known_error": "In our tests on 74 crystals, 83 quadrupole couplings of various elements lay typically 10% from the measured ones, and within 25% four times in five, though small ones can be far off."}, "notes": ["The gradients are for atoms at rest. Vzz is the tensor's principal value of largest size. A coupling is the size of eQVzz/h, for the isotope's tabulated quadrupole moment Q (Stone, IAEA, INDC(NDS)-0833, 2021)."], "caution": "Some of these results are doubtful; see the notes after them.", "structure": {"cell": {"a": 3.138, "b": 4.332, "c": 4.333}, "sites": [["Sc", "1a", 0, 0, 0], ["Ru", "1d", 0.5, 0, 0.5], ["Rh", "1f", 0.5, 0.5, 0], ["Al", "1g", 0, 0.5, 0.5]], "relaxed_in": "r²SCAN", "starting_structure": "a calculated one from the Alexandria database"}, "values": {"sites": {"Sc": {"Vzz_1e21_V_per_m2": -1.39, "asymmetry": 0.71, "isotope": "45Sc", "quadrupole_coupling_size_MHz": 7.41, "highest_NQR_line_MHz": 1.5}, "Ru": {"Vzz_1e21_V_per_m2": 6.02, "asymmetry": 0.06, "isotope": "101Ru", "quadrupole_coupling_size_MHz": 67.0, "highest_NQR_line_MHz": 20.1}, "Rh": {"Vzz_1e21_V_per_m2": -7.68, "asymmetry": 0.07}, "Al": {"Vzz_1e21_V_per_m2": -1.18, "asymmetry": 0.69, "Vzz_axis": "along b", "isotope": "27Al", "quadrupole_coupling_size_MHz": 4.2, "highest_NQR_line_MHz": 1.17}}}, "ground_state": {"method": "r²SCAN", "program": "dft", "energy_above_hull_meV_per_atom": 12, "magnetic_order": "none"}, "notes_on_the_results": {"notes": ["By Löwdin's projections, Al's p orbital along the axis of Vzz holds 0.82 electrons, and the two across it 0.75 each on average. These counts move charge from anions to cations, so they compare only between sites with like neighbours, and to about 0.03 electron. In our tests an imbalance of under 0.2 electron followed the gradient poorly.", "At Sc, Ru and Rh, a coarser mesh of k-points may change the gradient by up to a quarter, or by 0.04 × 10²¹ V/m² where it is small."]}, "run_times": {"this_property": ["r²SCAN single point with electric field gradients, 2 runs (4 atoms): 9 s (6,656 k-points) and 25 s (16,200 k-points) on 16 vCPUs (AMD EPYC).", "r²SCAN single point (4 atoms, 3,388 k-points): 28 s on 4 vCPUs (AMD EPYC).", "Together these used 11 vCPU-minutes."]}}